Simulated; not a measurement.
{"material": "amorphous SiO₂/largely crystalline HfO₂ with an oxide layer of 50% Nd and 50% U, at 3.6×10¹⁴ cations/cm²", "family": "thinner and thicker dipole layers between amorphous silica and largely crystalline hafnia", "design": {"dopant": "U", "codopant": "Nd", "share": 50, "cations": 4}, "added_cations_1e14_per_cm2": {"Nd": 1.81, "U": 1.81}, "method": "Learned potentials made this structure. NEP89 quenched the two films, and PET-MAD relaxed them, and then, with every mass set to 25 u, melted the middle of the stack at 5000 K, held it at 3200 K for 4.5 ps, cooled it to 1400 K in 9 ps and then to 100 K, and relaxed it. r²SCAN in our DFT code at 500 eV (PAW, Γ point, dipole correction) then relaxed it for up to 12 steps, towards 0.12 eV/Å. Atoms tagged 0 stayed where the potentials put them, and those tagged 2 moved as one body. The undoped stacks' and crystalline oxides' values were calculated beforehand in our DFT code, with the same PAW files. A threshold shift is the vacuum step of a blank, which is the same stack with a layer of HfO₂, less this stack's. The learned potential is poor for open 4f shells, so it melted La in place of Nd, and only the DFT relaxation tells the two apart. There Nd is trivalent, with its 4f electrons held in the core, so their levels are left out of the gap. The blank's layer has as many cations as this one. What HSE06 adds to the blank is taken from a blank with eight. No cell was tested for whether bonds still join the silica to the hafnia.", "check_against_measurements": "At this dose the method failed its check. With La, Al and Y, mean shifts from the blank were 0.165 V off, where predicting no shift gives 0.166, though the three came out in the measured order. From the stack with no layer, which wasn't the check's zero, they were 0.05 V off. The measured values were interpolated or scaled from other doses, and the other elements and quantities are unchecked at this one. No measured shift was compared for Nd. No measured shift was compared for U.", "limits": "There is no silicon channel, gate metal or fixed charge, and the layer was put at the interface by hand. The potentials have no explicit long-range electrostatics. PET-MAD's energies favour large dipoles more than r²SCAN's do, so it probably exaggerates differences between layers. The slab's free faces can set its gap. The melt's height is fixed by an assumed volume for each oxide, which the added thickness mostly repeats.", "note": "This is one small glass. Its step scatters from glass to glass by 0.6 to 1.2 V, depending on the layer, so only the mean of many is a prediction. A state's shares are as our DFT code divides it among the atoms, and another division would give other shares.", "caution": "Some of these results are doubtful; see the notes after them.", "zero_of_the_shifts": "The blank only adds HfO₂ to HfO₂, which should shift nothing, yet its vacuum step lies 0.21 ± 0.05 V from that of the stack with no layer, for an unknown cause. So the zero of these shifts is unsure by about that much, and those from the blank were mostly more negative than the measured ones.", "threshold_shift_of_all_cells_V": {"mean": -0.228, "standard_error": 0.063, "cells": 125, "mean_from_the_stack_with_no_layer": -0.016}, "r2SCAN": {"vacuum_step_hafnia_less_silica_eV": -0.169, "slab_gap_eV": 0.611, "highest_filled_state_shares": {"O": 0.95, "Si": 0.0, "Hf": 0.05, "Nd": 0.0, "U": 0.0}, "lowest_empty_state_shares": {"O": 0.12, "Si": 0.0, "Hf": 0.0, "Nd": 0.0, "U": 0.88}, "threshold_shift_V": -1.259, "largest_force_left_eV_per_angstrom": 0.099, "dopants": {"Nd": {"effective_coordination_number": 4.51, "oxygen_bond_angstrom": 2.378, "share_of_its_oxygens_on_Si": 0.1, "share_of_its_oxygens_on_Hf": 0.8}, "U": {"effective_coordination_number": 4.0, "oxygen_bond_angstrom": 1.991, "share_of_its_oxygens_on_Si": 0.11, "share_of_its_oxygens_on_Hf": 0.67}}, "Si_O_Si_bridges": 44, "oxygens_on_one_Si": 8, "O_O_bonds": 0}, "structure_from_the_learned_potentials": {"cell_angstrom": [10.5, 10.5, 28.0], "elements": "O O O O O Si Si O O O O O O O Si O O Si O O O Si Si Si Si O O Si O O O Si O Si O O O O O O O Si O O O Si O Si O O Si Si O O Si O Si O O Si Si O O O Si O Si O O Si O Si O O O O Hf Hf O Hf Hf O O O O O O O O Hf O O Hf Hf O Hf O Hf Hf O O O Hf O Hf Hf O Hf O Hf O O O O Hf O Hf Hf O Hf O Hf O Hf O O O O O O O O O O O O O O O Hf Hf Hf O O O O O O O O Nd Nd O U O O U", "tags": "0001000011000001111000010111010011111001001001101011111011010011100111102112122122111112222121222111112112221121221212221112111222121122212121121111111111111", "positions_angstrom": [[8.595, 2.858, 5.057], [7.49, 2.323, 7.368], [4.572, 2.184, 7.652], [1.953, 3.886, 11.487], [8.938, 7.068, 8.309], [7.246, 3.088, 5.959], [4.482, 1.883, 6.063], [7.182, 4.684, 6.241], [7.23, 3.649, 11.664], [4.889, 10.494, 9.179], [0.291, 10.341, 7.722], [3.583, 8.041, 5.606], [9.866, 8.601, 6.016], [5.073, 6.066, 6.17], [10.054, 2.414, 5.66], [9.859, 4.045, 11.339], [0.442, 6.051, 12.332], [4.692, 1.604, 9.147], [3.317, 2.196, 9.793], [5.875, 2.416, 5.379], [7.478, 7.368, 6.207], [3.532, 6.531, 6.21], [8.811, 2.454, 8.29], [4.839, 5.82, 13.552], [6.568, 6.095, 6.744], [8.48, 3.728, 9.196], [2.651, 9.829, 10.322], [3.022, 2.707, 11.304], [2.935, 6.519, 7.73], [3.583, 5.288, 9.733], [10.207, 0.818, 5.322], [3.209, 9.513, 6.193], [2.529, 1.376, 12.078], [8.156, 9.026, 11.051], [1.98, 9.425, 12.81], [4.516, 10.141, 12.102], [9.07, 1.179, 9.214], [2.65, 5.409, 5.396], [6.499, 6.269, 8.365], [5.935, 2.11, 10.083], [4.184, 0.282, 5.818], [2.167, 3.931, 5.937], [1.007, 5.415, 9.622], [8.343, 9.506, 7.834], [10.048, 2.59, 7.27], [7.69, 6.788, 9.328], [4.454, 3.241, 11.873], [9.527, 10.202, 8.732], [8.097, 5.827, 10.579], [0.786, 3.398, 5.234], [3.917, 6.572, 10.714], [2.899, 10.311, 11.86], [9.491, 9.46, 10.203], [4.389, 7.872, 9.797], [0.748, 4.919, 11.187], [2.064, 4.099, 7.571], [3.78, 9.301, 9.284], [2.605, 7.071, 11.472], [1.741, 9.798, 5.598], [8.401, 4.23, 10.704], [8.673, 8.107, 7.04], [3.147, 9.31, 7.796], [8.666, 8.073, 12.296], [4.996, 4.351, 14.251], [5.962, 10.445, 12.767], [3.262, 2.797, 5.532], [2.335, 5.307, 8.642], [7.234, 8.136, 10.074], [6.153, 1.588, 12.859], [5.942, 2.65, 11.622], [7.204, 10.11, 11.739], [0.245, 10.005, 6.132], [4.082, 2.796, 22.876], [3.207, 1.155, 15.025], [1.279, 2.695, 16.938], [1.64, 2.795, 22.936], [4.701, 0.973, 18.447], [2.79, 4.544, 22.511], [9.29, 8.044, 20.922], [6.261, 8.213, 15.521], [0.201, 6.294, 21.412], [9.33, 9.799, 22.872], [2.712, 8.123, 18.018], [9.317, 4.322, 17.377], [0.305, 2.95, 19.237], [1.399, 3.07, 14.037], [6.366, 4.384, 17.539], [9.33, 2.799, 22.875], [6.888, 2.796, 22.929], [2.788, 1.044, 22.51], [6.569, 1.047, 21.111], [4.603, 9.796, 16.868], [8.036, 4.546, 22.503], [0.69, 4.534, 17.82], [1.64, 9.793, 22.935], [0.203, 2.796, 21.406], [9.292, 1.052, 20.918], [1.824, 7.508, 13.245], [7.814, 10.182, 17.693], [5.45, 9.855, 19.307], [2.455, 8.388, 15.166], [6.108, 6.725, 14.068], [2.789, 8.043, 22.512], [0.351, 6.127, 19.263], [9.903, 8.713, 15.934], [5.451, 6.297, 21.402], [6.565, 4.547, 21.112], [8.036, 8.045, 22.504], [9.351, 8.683, 17.878], [0.663, 1.138, 18.251], [4.042, 1.047, 20.924], [5.299, 6.352, 19.249], [6.889, 6.297, 22.928], [4.082, 9.799, 22.882], [4.79, 8.126, 18.38], [4.04, 8.05, 20.925], [0.66, 8.003, 18.685], [8.039, 1.047, 22.502], [1.318, 1.045, 21.12], [0.204, 9.794, 21.405], [10.495, 7.663, 14.213], [4.614, 4.594, 18.594], [8.279, 10.003, 15.851], [5.452, 2.796, 21.403], [2.767, 0.753, 17.984], [2.858, 5.3, 18.018], [4.71, 7.104, 16.505], [1.316, 4.547, 21.125], [1.642, 6.294, 22.943], [4.085, 6.297, 22.879], [6.48, 1.308, 17.457], [6.89, 9.797, 22.93], [0.613, 9.913, 19.344], [8.199, 7.523, 15.259], [9.287, 4.552, 20.92], [4.038, 4.55, 20.922], [9.33, 6.296, 22.883], [5.155, 2.771, 19.308], [1.317, 8.04, 21.123], [2.767, 10.127, 16.152], [5.451, 9.797, 21.406], [2.68, 6.718, 16.349], [6.672, 8.43, 17.507], [6.567, 8.047, 21.113], [0.72, 10.233, 16.522], [4.125, 3.181, 16.677], [9.15, 1.162, 18.065], [0.65, 7.227, 16.808], [3.341, 6.313, 14.079], [1.634, 5.02, 15.876], [8.218, 3.257, 18.916], [6.424, 3.282, 15.714], [8.581, 4.877, 14.289], [2.649, 3.159, 15.31], [6.037, 9.678, 14.166], [4.924, 6.037, 11.901], [8.794, 6.492, 13.495]]}, "structure_after_r2SCAN": {"cell_angstrom": [10.5, 10.5, 28.0], "elements": "O O O O O Si Si O O O O O O O Si O O Si O O O Si Si Si Si O O Si O O O Si O Si O O O O O O O Si O O O Si O Si O O Si Si O O Si O Si O O Si Si O O O Si O Si O O Si O Si O O O O Hf Hf O Hf Hf O O O O O O O O Hf O O Hf Hf O Hf O Hf Hf O O O Hf O Hf Hf O Hf O Hf O O O O Hf O Hf Hf O Hf O Hf O Hf O O O O O O O O O O O O O O O Hf Hf Hf O O O O O O O O Nd Nd O U O O U", "tags": "0001000011000001111000010111010011111001001001101011111011010011100111102112122122111112222121222111112112221121221212221112111222121122212121121111111111111", "positions_angstrom": [[8.595, 2.858, 5.057], [7.49, 2.323, 7.368], [4.572, 2.184, 7.652], [1.921, 3.769, 11.293], [8.938, 7.068, 8.309], [7.246, 3.088, 5.959], [4.482, 1.883, 6.063], [7.182, 4.684, 6.241], [7.263, 3.687, 11.638], [4.992, 10.478, 9.11], [0.291, 10.341, 7.722], [3.583, 8.041, 5.606], [9.866, 8.601, 6.016], [5.073, 6.066, 6.17], [10.054, 2.414, 5.66], [9.871, 4.166, 11.394], [0.709, 6.022, 12.372], [4.746, 1.583, 9.132], [3.37, 2.102, 9.808], [5.875, 2.416, 5.379], [7.478, 7.368, 6.207], [3.532, 6.531, 6.21], [8.811, 2.454, 8.29], [5.351, 5.943, 13.362], [6.568, 6.095, 6.744], [8.556, 3.735, 9.204], [2.784, 9.798, 10.304], [3.052, 2.652, 11.301], [2.935, 6.519, 7.73], [3.638, 5.26, 9.684], [10.207, 0.818, 5.322], [3.209, 9.513, 6.193], [2.577, 1.324, 12.083], [8.272, 9.022, 11.055], [2.089, 9.378, 12.746], [4.638, 10.14, 12.095], [9.046, 1.17, 9.207], [2.65, 5.409, 5.396], [6.499, 6.269, 8.365], [5.97, 2.145, 10.057], [4.184, 0.282, 5.818], [2.167, 3.931, 5.937], [1.032, 5.486, 9.627], [8.343, 9.506, 7.834], [10.048, 2.59, 7.27], [7.692, 6.809, 9.329], [4.466, 3.252, 11.866], [9.527, 10.202, 8.732], [8.124, 5.853, 10.554], [0.786, 3.398, 5.234], [4.113, 6.546, 10.604], [3.019, 10.29, 11.833], [9.582, 9.442, 10.17], [4.516, 7.852, 9.672], [0.818, 4.918, 11.173], [2.064, 4.099, 7.571], [3.88, 9.29, 9.236], [2.861, 7.048, 11.45], [1.741, 9.798, 5.598], [8.434, 4.275, 10.697], [8.673, 8.107, 7.04], [3.147, 9.31, 7.796], [8.879, 8.12, 12.284], [5.516, 4.468, 14.062], [6.106, 10.499, 12.697], [3.262, 2.797, 5.532], [2.335, 5.307, 8.642], [7.295, 8.154, 10.106], [6.249, 1.631, 12.789], [5.97, 2.701, 11.59], [7.338, 10.158, 11.674], [0.245, 10.005, 6.132], [5.063, 3.138, 22.62], [3.799, 1.407, 14.85], [1.964, 2.955, 16.659], [2.621, 3.137, 22.68], [5.381, 1.361, 18.229], [3.77, 4.887, 22.254], [10.27, 8.386, 20.666], [6.736, 8.37, 15.434], [1.182, 6.636, 21.156], [10.311, 10.142, 22.616], [3.377, 8.4, 17.903], [10.127, 4.767, 17.231], [1.109, 3.242, 18.996], [2.231, 3.464, 13.823], [7.191, 4.673, 17.297], [10.31, 3.141, 22.618], [7.869, 3.139, 22.673], [3.769, 1.386, 22.254], [7.55, 1.389, 20.855], [5.221, 9.962, 16.714], [9.016, 4.888, 22.247], [1.486, 4.84, 17.685], [2.621, 10.135, 22.679], [1.184, 3.138, 21.15], [10.273, 1.395, 20.662], [2.224, 7.496, 13.24], [8.382, 10.514, 17.451], [6.331, 10.258, 19.028], [3.051, 8.617, 15.007], [6.664, 6.831, 13.828], [3.77, 8.385, 22.256], [1.223, 6.437, 19.06], [10.507, 9.022, 15.764], [6.432, 6.639, 21.146], [7.546, 4.889, 20.856], [9.017, 8.388, 22.248], [9.964, 9.057, 17.692], [1.279, 1.433, 17.978], [5.022, 1.389, 20.668], [6.152, 6.678, 19.02], [7.87, 6.639, 22.671], [5.063, 10.141, 22.625], [5.47, 8.469, 18.316], [5.021, 8.393, 20.669], [1.266, 8.336, 18.498], [9.019, 1.389, 22.245], [2.298, 1.388, 20.864], [1.185, 10.136, 21.149], [10.874, 7.72, 14.145], [5.46, 4.919, 18.377], [8.897, 10.252, 15.609], [6.432, 3.138, 21.147], [3.444, 1.052, 17.786], [3.64, 5.538, 17.86], [5.358, 7.271, 16.431], [2.296, 4.889, 20.868], [2.623, 6.636, 22.686], [5.066, 6.639, 22.622], [7.048, 1.559, 17.018], [7.871, 10.139, 22.674], [1.383, 10.257, 19.087], [8.675, 7.656, 15.205], [10.268, 4.894, 20.663], [5.019, 4.893, 20.666], [10.311, 6.638, 22.627], [6.1, 3.091, 19.066], [2.298, 8.383, 20.867], [3.413, 10.368, 15.993], [6.432, 10.14, 21.15], [3.338, 7.017, 16.27], [7.324, 8.702, 17.316], [7.548, 8.39, 20.857], [1.335, 10.52, 16.292], [4.872, 3.364, 16.606], [9.733, 1.535, 17.846], [1.279, 7.568, 16.653], [3.937, 6.51, 13.98], [2.323, 5.33, 15.745], [9.037, 3.696, 18.738], [7.079, 3.439, 15.531], [8.864, 4.916, 14.298], [3.402, 3.45, 15.174], [6.306, 9.767, 14.091], [5.249, 6.064, 11.701], [9.164, 6.573, 13.542]]}, "notes_on_the_results": {"known_limit": "Where our DFT code holds a lanthanide's 4f shell in the core, it uses pslibrary's PAW files with an added f projector. That projector was set by agreement with VASP, so a repeat in VASP isn't wholly independent. "}, "run_times": ["melt and quench of 2 cells with the learned potential PET-MAD, 64 runs (157 atoms): 1,991 to 5,179 s each on 4 vCPUs (AMD EPYC, Intel Xeon).", "r²SCAN relaxation in our DFT code, 126 runs (157 atoms): 367 to 2,082 s each on 16 vCPUs (AMD EPYC, Intel Xeon).", "HSE06 single point in our DFT code, 4 runs (157 atoms): 545 to 947 s each on 16 vCPUs (AMD EPYC)."]}